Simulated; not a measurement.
{"material": "amorphous SiO₂/largely crystalline HfO₂ with an oxide layer of 50% Mg and 50% U", "family": "dipole layers between amorphous silica and largely crystalline hafnia", "design": {"dopant": "U", "codopant": "Mg", "share": 50}, "added_cations_1e14_per_cm2": {"Mg": 3.63, "U": 3.63}, "method": "Learned potentials made this structure. NEP89 quenched the two films, and PET-MAD relaxed them, and then, with every mass set to 25 u, melted the middle of the stack at 5000 K, held it at 3200 K for 4.5 ps, cooled it to 1400 K in 9 ps and then to 100 K, and relaxed it. r²SCAN at 500 eV (PAW, Γ point, dipole correction) then relaxed it for up to 12 steps, towards 0.12 eV/Å. Atoms tagged 0 stayed where the potentials put them, and those tagged 2 moved as one body. The undoped stacks' and crystalline oxides' values were calculated beforehand in the DFT code, with the same PAW files. A threshold shift is the vacuum step of a blank, which is the same stack with a layer of HfO₂, less this stack's.", "check_against_measurements": "This method missed its check: for six elements, differences between mean shifts were 0.32 V off, where 0.25 was allowed and predicting no change gives 0.44. That supports a large change's direction, and not its size. The other quantities are unchecked. No measured shift was compared for U.", "limits": "There is no silicon channel, gate metal or fixed charge, and the layer was put at the interface by hand. The potentials have no explicit long-range electrostatics. PET-MAD's energies favour large dipoles more than r²SCAN's do, so it probably exaggerates differences between layers. The slab's free faces can set its gap. The melt's height is fixed by an assumed volume for each oxide, which the added thickness mostly repeats.", "note": "This is one small glass. Its step scatters from glass to glass by 0.6 to 1.2 V, depending on the layer, so only the mean of many is a prediction. A state's shares are as the DFT code divides it among the atoms, and another division would give other shares.", "zero_of_the_shifts": "The blank only adds HfO₂ to HfO₂, which should shift nothing, yet its vacuum step lies 0.26 ± 0.05 V from that of the stack with no layer, for an unknown cause. So the zero of these shifts is unsure by about that much, and those from the blank were mostly more negative than the measured ones.", "threshold_shift_of_all_cells_V": {"mean": -0.366, "standard_error": 0.068, "cells": 126, "mean_from_the_stack_with_no_layer": -0.092}, "r2SCAN": {"vacuum_step_hafnia_less_silica_eV": -1.657, "slab_gap_eV": 1.48, "highest_filled_state_shares": {"O": 0.93, "Si": 0.0, "Hf": 0.05, "Mg": 0.01, "U": 0.01}, "lowest_empty_state_shares": {"O": 0.08, "Si": 0.0, "Hf": 0.0, "Mg": 0.0, "U": 0.92}, "threshold_shift_V": -0.342, "largest_force_left_eV_per_angstrom": 0.11, "dopants": {"Mg": {"effective_coordination_number": 4.18, "oxygen_bond_angstrom": 2.021, "share_of_its_oxygens_on_Si": 0.31, "share_of_its_oxygens_on_Hf": 0.69}, "U": {"effective_coordination_number": 3.86, "oxygen_bond_angstrom": 1.966, "share_of_its_oxygens_on_Si": 0.28, "share_of_its_oxygens_on_Hf": 0.5}}, "Si_O_Si_bridges": 43, "oxygens_on_one_Si": 10, "O_O_bonds": 0}, "HSE06_on_that_structure": {"vacuum_step_hafnia_less_silica_eV": -1.71, "slab_gap_eV": 2.987}, "structure_from_the_learned_potentials": {"cell_angstrom": [10.5, 10.5, 29.0], "elements": "O O O O Si O O Si O O O Si O O Si O O Si O O O O O O O O O O Si O Si O Si O O Si O Si O O O O Si O Si O O Si O O Si Si Si O O Si O O O O O Si Si O Si Si O Si Si Si O O O O O O O O O O O Hf Hf O Hf Hf O O O O O O O O O O O O O Hf O Hf O Hf O O O Hf O O O O Hf O O O O O Hf O Hf O Hf Hf Hf Hf Hf Hf Hf Hf O O O Hf Hf O O Hf O O O Hf O Hf O O O Mg U O O Mg O U Mg O O Mg O O O O O U U O O O", "tags": "101111010100111100110011010010011000100010010101010101110000000101001001112111112221212111222121222222121211122211112212112111112122122222221112111111111111111111111111", "positions_angstrom": [[1.097, 1.876, 9.81], [8.316, 8.392, 5.28], [3.223, 4.985, 11.961], [0.213, 2.683, 12.266], [0.529, 1.461, 11.301], [0.706, 6.329, 11.647], [6.318, 6.711, 5.101], [5.758, 2.218, 11.496], [1.421, 1.264, 5.355], [5.9, 1.36, 10.09], [6.534, 1.057, 5.78], [5.37, 5.598, 5.793], [5.382, 9.115, 10.072], [4.17, 4.99, 9.392], [8.862, 9.71, 11.111], [8.506, 6.413, 11.916], [9.181, 1.003, 5.421], [1.27, 0.757, 8.652], [7.782, 9.968, 12.332], [5.559, 3.841, 11.262], [0.269, 9.429, 5.556], [5.67, 9.144, 5.588], [3.004, 8.528, 11.239], [3.565, 7.482, 8.997], [2.613, 5.385, 7.396], [9.933, 8.525, 11.365], [7.86, 4.992, 7.957], [8.038, 2.604, 7.138], [4.506, 5.048, 10.971], [3.978, 0.631, 5.556], [2.709, 4.539, 6.012], [9.456, 6.45, 9.579], [4.315, 7.947, 10.363], [3.137, 3.019, 6.309], [5.168, 0.045, 7.853], [8.206, 8.943, 8.18], [1.331, 9.819, 9.454], [0.126, 0.5, 5.939], [1.202, 4.577, 5.42], [2.591, 0.856, 7.725], [4.629, 1.566, 12.413], [9.595, 8.329, 7.602], [6.825, 8.054, 5.863], [8.873, 4.402, 13.441], [2.78, 1.459, 6.224], [3.565, 0.324, 10.082], [8.992, 4.563, 5.618], [9.776, 6.916, 11.079], [10.44, 6.802, 5.627], [7.276, 2.086, 12.215], [10.389, 5.257, 6.1], [2.355, 9.957, 10.714], [3.793, 6.082, 8.237], [9.638, 0.632, 10.991], [9.205, 3.841, 9.927], [7.659, 0.814, 13.288], [3.939, 5.173, 5.124], [8.042, 10.459, 7.615], [7.034, 8.044, 7.492], [0.086, 0.824, 7.551], [4.993, 6.322, 7.194], [9.786, 8.22, 5.986], [7.77, 4.099, 6.608], [8.104, 9.186, 9.77], [9.235, 4.966, 8.827], [5.047, 0.121, 9.468], [6.305, 4.276, 5.949], [5.329, 0.082, 6.23], [8.349, 5.939, 13.475], [7.97, 1.132, 6.503], [10.423, 5.112, 7.735], [4.954, 6.68, 11.179], [10.181, 5.139, 18.23], [9.846, 3.389, 20.197], [5.791, 7.003, 23.844], [6.492, 8.29, 15.646], [5.011, 3.512, 20.2], [7.88, 0.372, 16.776], [5.185, 1.261, 17.866], [4.632, 7.093, 20.287], [8.554, 1.752, 22.082], [1.834, 8.749, 23.471], [4.42, 10.5, 22.371], [1.097, 5.516, 14.426], [9.667, 3.502, 22.371], [5.718, 5.389, 19.648], [5.832, 5.246, 21.888], [10.004, 1.672, 18.119], [6.756, 6.12, 13.694], [7.09, 6.979, 19.953], [8.233, 6.998, 23.897], [2.981, 10.499, 23.895], [3.304, 5.25, 22.083], [2.067, 6.595, 19.672], [0.54, 7.002, 23.843], [1.951, 3.457, 19.809], [5.791, 3.499, 23.846], [0.583, 8.748, 21.886], [2.981, 3.499, 23.899], [1.833, 5.249, 23.471], [8.232, 10.499, 23.895], [7.086, 8.748, 23.472], [9.985, 7.003, 20.201], [1.834, 1.747, 23.471], [4.882, 8.661, 18.189], [0.582, 5.25, 21.885], [1.997, 7.004, 16.765], [8.707, 6.733, 18.711], [1.428, 8.034, 13.97], [3.304, 1.751, 22.082], [8.556, 8.749, 22.082], [8.553, 5.25, 22.081], [8.949, 3.54, 18.259], [7.548, 4.957, 18.635], [7.47, 2.142, 18.771], [1.667, 0.484, 14.636], [8.232, 3.501, 23.898], [5.832, 1.741, 21.889], [5.589, 7.592, 14.193], [0.581, 1.741, 21.887], [3.324, 7.193, 18.228], [7.98, 8.814, 18.477], [7.084, 1.748, 23.473], [6.076, 8.694, 19.774], [3.589, 10.371, 18.058], [0.892, 5.067, 19.852], [0.866, 1.791, 19.693], [8.542, 0.237, 18.869], [4.418, 3.501, 22.375], [5.724, 1.674, 19.779], [2.981, 6.999, 23.896], [5.832, 8.747, 21.888], [4.476, 0.065, 20.155], [9.67, 0.0, 22.37], [7.084, 5.249, 23.473], [3.304, 8.75, 22.081], [0.541, 3.501, 23.841], [4.419, 7.001, 22.372], [5.791, 0.001, 23.844], [0.54, 10.5, 23.843], [10.066, 0.025, 20.168], [0.412, 7.166, 15.59], [9.005, 1.108, 14.099], [9.67, 7.0, 22.369], [9.216, 6.892, 14.434], [10.19, 9.552, 15.932], [2.326, 8.996, 18.754], [8.184, 8.774, 16.361], [4.027, 0.459, 14.233], [6.43, 0.777, 14.356], [8.465, 3.024, 16.388], [1.058, 8.346, 20.026], [1.639, 0.346, 11.865], [6.71, 1.958, 16.373], [0.173, 3.845, 13.907], [3.955, 2.049, 15.069], [5.867, 3.514, 16.194], [8.852, 3.407, 11.728], [3.788, 10.05, 16.056], [4.609, 5.665, 18.099], [7.044, 0.043, 20.141], [9.413, 7.315, 16.968], [4.595, 9.265, 13.398], [0.109, 0.932, 15.691], [2.262, 6.567, 13.008], [2.091, 1.134, 18.322], [0.512, 2.739, 15.485], [3.819, 6.643, 14.254]]}, "structure_after_r2SCAN": {"cell_angstrom": [10.5, 10.5, 29.0], "elements": "O O O O Si O O Si O O O Si O O Si O O Si O O O O O O O O O O Si O Si O Si O O Si O Si O O O O Si O Si O O Si O O Si Si Si O O Si O O O O O Si Si O Si Si O Si Si Si O O O O O O O O O O O Hf Hf O Hf Hf O O O O O O O O O O O O O Hf O Hf O Hf O O O Hf O O O O Hf O O O O O Hf O Hf O Hf Hf Hf Hf Hf Hf Hf Hf O O O Hf Hf O O Hf O O O Hf O Hf O O O Mg U O O Mg O U Mg O O Mg O O O O O U U O O O", "tags": "101111010100111100110011010010011000100010010101010101110000000101001001112111112221212111222121222222121211122211112212112111112122122222221112111111111111111111111111", "positions_angstrom": [[1.082, 1.858, 9.827], [8.316, 8.392, 5.28], [3.208, 4.747, 11.874], [0.146, 2.598, 12.284], [0.5, 1.405, 11.297], [0.846, 6.27, 11.491], [6.318, 6.711, 5.101], [5.777, 2.12, 11.515], [1.421, 1.264, 5.355], [5.93, 1.266, 10.114], [6.534, 1.057, 5.78], [5.37, 5.598, 5.793], [5.372, 9.041, 10.069], [4.23, 4.956, 9.349], [8.883, 9.619, 11.094], [8.722, 6.226, 11.982], [9.181, 1.003, 5.421], [1.27, 0.757, 8.652], [7.765, 9.825, 12.276], [5.592, 3.745, 11.241], [0.269, 9.429, 5.556], [5.67, 9.144, 5.588], [2.976, 8.507, 11.242], [3.53, 7.448, 9.028], [2.613, 5.385, 7.396], [9.958, 8.447, 11.375], [7.86, 4.992, 7.957], [8.038, 2.604, 7.138], [4.519, 4.934, 10.929], [3.978, 0.631, 5.556], [2.709, 4.539, 6.012], [9.43, 6.455, 9.568], [4.281, 7.904, 10.393], [3.137, 3.019, 6.309], [5.168, 0.045, 7.853], [8.206, 8.943, 8.18], [1.325, 9.807, 9.437], [0.126, 0.5, 5.939], [1.202, 4.577, 5.42], [2.591, 0.856, 7.725], [4.65, 1.471, 12.434], [9.595, 8.329, 7.602], [6.825, 8.054, 5.863], [8.865, 4.298, 13.587], [2.78, 1.459, 6.224], [3.572, 0.281, 10.079], [8.992, 4.563, 5.618], [9.863, 6.847, 11.054], [10.44, 6.802, 5.627], [7.292, 1.972, 12.255], [10.389, 5.257, 6.1], [2.346, 9.93, 10.698], [3.793, 6.082, 8.237], [9.635, 0.547, 10.982], [9.211, 3.855, 9.949], [7.651, 0.639, 13.247], [3.939, 5.173, 5.124], [8.042, 10.459, 7.615], [7.034, 8.044, 7.492], [0.086, 0.824, 7.551], [4.993, 6.322, 7.194], [9.786, 8.22, 5.986], [7.77, 4.099, 6.608], [8.107, 9.133, 9.765], [9.235, 4.966, 8.827], [5.054, 0.056, 9.467], [6.305, 4.276, 5.949], [5.329, 0.082, 6.23], [8.405, 5.857, 13.54], [7.97, 1.132, 6.503], [10.423, 5.112, 7.735], [4.823, 6.595, 11.234], [10.319, 4.493, 18.213], [10.005, 2.721, 20.175], [5.976, 6.327, 23.822], [6.532, 7.962, 15.696], [5.202, 2.839, 20.172], [8.055, -0.284, 16.738], [5.352, 0.645, 17.872], [4.781, 6.443, 20.243], [8.738, 1.076, 22.059], [2.018, 8.072, 23.448], [4.605, 9.824, 22.349], [1.099, 5.325, 14.308], [9.852, 2.826, 22.349], [5.869, 4.725, 19.607], [6.016, 4.57, 21.866], [10.198, 1.029, 18.074], [6.793, 6.065, 13.576], [7.237, 6.321, 19.915], [8.418, 6.322, 23.874], [3.166, 9.823, 23.872], [3.489, 4.574, 22.06], [2.2, 5.948, 19.601], [0.725, 6.325, 23.82], [2.096, 2.819, 19.784], [5.976, 2.823, 23.824], [0.768, 8.072, 21.863], [3.166, 2.823, 23.876], [2.018, 4.573, 23.448], [8.417, 9.823, 23.872], [7.27, 8.072, 23.449], [10.126, 6.336, 20.182], [2.018, 1.071, 23.448], [5.035, 8.034, 18.137], [0.766, 4.574, 21.862], [2.213, 6.594, 16.688], [8.859, 6.092, 18.691], [1.553, 7.798, 13.91], [3.489, 1.075, 22.06], [8.74, 8.073, 22.059], [8.738, 4.574, 22.058], [9.105, 2.901, 18.271], [7.69, 4.293, 18.608], [7.655, 1.462, 18.752], [1.663, 0.088, 14.621], [8.417, 2.825, 23.876], [6.016, 1.065, 21.866], [5.573, 7.418, 14.227], [0.766, 1.064, 21.864], [3.511, 6.57, 18.229], [8.119, 8.138, 18.435], [7.269, 1.072, 23.45], [6.232, 8.048, 19.741], [3.765, 9.75, 18.009], [1.04, 4.425, 19.83], [1.039, 1.143, 19.683], [8.729, -0.473, 18.818], [4.603, 2.824, 22.352], [5.924, 1.002, 19.786], [3.166, 6.323, 23.874], [6.017, 8.071, 21.866], [4.69, -0.618, 20.126], [9.855, -0.676, 22.347], [7.269, 4.573, 23.45], [3.489, 8.073, 22.059], [0.726, 2.825, 23.818], [4.604, 6.325, 22.349], [5.976, -0.676, 23.822], [0.725, 9.824, 23.82], [10.258, -0.666, 20.112], [0.624, 6.909, 15.608], [8.99, 0.811, 14.116], [9.854, 6.324, 22.347], [9.159, 6.858, 14.561], [10.37, 9.113, 15.958], [2.515, 8.386, 18.759], [8.382, 8.074, 16.162], [3.997, 0.225, 14.16], [6.405, 0.507, 14.295], [8.636, 2.37, 16.398], [1.186, 7.724, 19.973], [1.634, 0.313, 11.858], [6.871, 1.276, 16.408], [0.143, 3.607, 14.004], [3.797, 1.759, 15.041], [6.015, 2.813, 16.231], [8.836, 3.427, 11.757], [3.958, 9.701, 15.956], [4.777, 5.03, 18.051], [7.255, -0.631, 20.112], [9.702, 6.764, 17.026], [4.654, 9.054, 13.325], [0.119, 0.548, 15.67], [2.34, 6.359, 12.901], [2.305, 0.513, 18.357], [0.598, 2.339, 15.449], [3.853, 6.343, 14.171]]}, "run_times": ["melt and quench of 2 cells with the learned potential PET-MAD, 64 runs (168 atoms): 2,465 to 4,937 s each on 4 vCPUs (AMD EPYC, Intel Xeon).", "r²SCAN relaxation, 128 runs (168 atoms): 427 to 2,432 s each on 16 vCPUs (AMD EPYC, Intel Xeon).", "HSE06 single point, 4 runs (168 atoms): 837 to 1,033 s each on 16 vCPUs (AMD EPYC)."]}